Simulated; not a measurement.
{"formula": "LaRh4Cu", "space_group": "P-6m2", "property": "band gap", "method": {"name": "HSE06, without phonons or spin–orbit coupling", "program": "dft", "known_error": "In our tests HSE06 closed several narrow gaps, of up to 0.3 eV, and an optical one of 0.75 eV. A zero can also be false where the real crystal has a lower symmetry."}, "structure": {"cell": {"a": 5.278, "c": 4.207}, "sites": [["La", "1a", 0, 0, 0], ["Rh", "1c", "1/3", "2/3", 0], ["Rh", "3k", 0.501, 0.499, 0.5], ["Cu", "1e", "2/3", "1/3", 0]], "relaxed_in": "r²SCAN", "starting_structure": "a guess, made by putting other elements into another crystal's structure, and relaxing or resizing it with learned potentials"}, "values": {"band_gap_eV": 0.0}, "ground_state": {"method": "r²SCAN", "program": "dft", "energy_above_hull_meV_per_atom": 0, "band_gap_eV": 0.0, "magnetic_order": "none"}, "run_times": {"this_property": ["HSE06 single point with band energies (6 atoms, 175 k-points, bands at 12 k-points): 1.8 min on 16 vCPUs (AMD EPYC)."]}}